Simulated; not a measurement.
{"formula": "HgZr2I4", "space_group": "C2/m", "property": "Bader charges", "method": {"name": "r²SCAN+rVV10, with Bader's analysis of the density", "program": "our DFT code", "known_error": "In our tests on over 100 crystals, our DFT code's and VASP's mean charges of an element differed by 0.01 e in the median, and by about 0.3 e at most, in perchlorates, where our DFT code's match a calculation with all the electrons."}, "notes": ["A Bader charge is not an oxidation state: in a salt it's usually smaller, and in an alloy it also counts how the atoms share the space.", "Our own script averages the atoms' charges, and gives any maximum of the density on a bond between two like atoms of a non-metal or metalloid to those atoms.", "The values leave out spin–orbit coupling."], "caution": "The crystal's structure or ground state is in some doubt; see the notes after the results.", "values": {"mean_charges_e": {"Hg": -0.01, "Zr": 1.25, "I": -0.62}, "mean_basin_volumes_Å3": {"Hg": 43.1, "Zr": 17.3, "I": 39.5}}, "structure": {"cell": {"a": 19.229, "b": 3.74, "c": 6.851, "beta": 91.06}, "sites": [["Hg", "2a", 0, 0, 0], ["Zr", "4i", 0.2532, 0, 0.3136], ["I", "4i", 0.1344, 0, 0.5725], ["I", "4i", 0.334, 0, 0.9247]], "relaxed_in": "r²SCAN+rVV10", "starting_structure": "a calculated one from the Alexandria database"}, "ground_state": {"method": "r²SCAN+rVV10", "program": "our DFT code", "energy_above_hull_meV_per_atom": 75, "magnetic_order": "none"}, "notes_on_the_results": {"notes": ["The basins leave out 4% of the cell, where the density is under 0.001 electrons per bohr³.", "The remaining notes are on the crystal's structure and ground state.", "The crystal's relaxation moved far from the starting structure.", "The crystal's strongest bonds, judged by their lengths, formed layers before its relaxation, and now form a three-dimensional network.", "In r²SCAN+rVV10, a gap as narrow as this crystal's is often half the real one, or less."]}, "run_times": {"this_property": ["Our DFT code, r²SCAN+rVV10 single point with Bader charges (7 atoms, 160 k-points): 39 s on 4 vCPUs (Intel Xeon)."]}}